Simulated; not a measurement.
{"formula": "AlF3", "space_group": "Pm-3m", "property": "surface energy and band edges", "of": {"face": "(2 1 0)", "termination": "half a plane of AlF2, with F at 0.80 Å beneath it as cut"}, "method": {"name": "r²SCAN on a slab, with HSE06 for the band edges that are marked so", "program": "dft", "known_error": "In our tests on ten faces, ionisation energies were on average 0.4 eV off in HSE06 and 0.8 in r²SCAN, and up to 1.1 and 1.7 too low (MgO), and seven faces' affinities 0.3 and 0.4 eV off on average, and up to 0.9 and 1.2; the surface energy is untested."}, "notes": ["The band edges are the crystal's own, and leave out the face's states in the gap.", "The cut leaves half of one plane on each side, and a face that ends in a whole plane can have very different values.", "The cut breaks 13.8 Al–F (1.80 Å) bonds per nm², for the two new faces together.", "The slab is bare and stoichiometric. A learned potential (PET-OMat) chose its cut and starting positions, from which r²SCAN relaxed it, with its middle held. A reconstruction may have been missed.", "The remaining notes are on the crystal's structure and ground state.", "A real form can lie above another if it is made at high pressure or temperature. DFT can also misrank two forms, as r²SCAN puts rutile above anatase, and hcp Co above bcc.", "The gap of a halide in r²SCAN is typically 25 to 35% too narrow, by our tests."], "caution": "Some of these results are doubtful; see the notes after them.", "values": {"surface_energy_J_per_m2": 0.94, "ionisation_energy_eV": 11.99, "electron_affinity_eV": 3.33, "ionisation_energy_hse06_eV": 13.17, "electron_affinity_hse06_eV": 3.05, "gap_at_face_eV": 6.5, "filled_surface_states_above_valence_top_eV": 1.98, "empty_surface_states_below_conduction_bottom_eV": 0.18, "tensile_surface_stress_averaged_over_directions_N_per_m": 2.1, "outer_atoms_move_out_from_slab_middle_A": {"F": {"least": 0.01, "greatest": 0.72}, "Al": -0.83}}, "structure": {"cell": {"a": 3.596}, "sites": [["Al", "1a", 0, 0, 0], ["F", "3d", 0.5, 0, 0]], "relaxed_in": "r²SCAN", "starting_structure": "a calculated one from the Materials Project", "slab": {"atoms": 88, "thickness_A": 17.7, "surface_cell": {"a": 7.19, "b": 8.04, "gamma": 90.0}}}, "ground_state": {"method": "r²SCAN", "program": "dft", "energy_above_hull_meV_per_atom": 10, "magnetic_order": "none"}, "notes_on_the_results": {"notes": ["Relaxing forms new Al–F bonds of 1.78 Å in place of severed ones.", "It moves Al atoms by up to 2.0 Å, so the values are of a face that has rearranged, and may no longer end as it was cut.", "The gap is wider than any in our tests, so the band edges may be off by more than in those.", "The remaining notes are on the crystal's structure and ground state.", "The crystal lies 10 meV per atom above another structure of this formula, a measured one (COD 1000467) in space group R-3c."]}, "run_times": {"this_property": ["The learned potential PET-OMat, first guess at the structure, which DFT may not use (4 atoms): 11 s on 4 vCPUs (Intel Xeon).", "The learned potential PET-OMat, screening and relaxations of candidate slabs, 3 runs (at most 128 atoms): from 46 s (1 face) to 5.4 min (7 faces) on 16 vCPUs (AMD EPYC), summing to 8.6 min.", "r²SCAN relaxation in a fixed cell, 6 runs (cell with vacuum): from 13 s (32 atoms, 16 k-points, 6 steps) to 44 s (88 atoms, 6 k-points, 6 steps) on 16 vCPUs (AMD EPYC), summing to 2.1 min.", "r²SCAN single point, 10 runs: from 6 s (4 atoms, 240 k-points) to 41 s (56 atoms, 4 k-points, cell with vacuum) on 4 vCPUs, summing to 3.6 min.", "r²SCAN single point, 2 runs (9 k-points, cell with vacuum): 17 s (56 atoms) and 26 s (88 atoms) on 16 vCPUs (AMD EPYC).", "r²SCAN single point with band energies, 3 runs (cell with vacuum): from 24 s (48 atoms, 16 k-points, bands at 17 k-points) to 53 s (88 atoms, 9 k-points, bands at 16 k-points) on 16 vCPUs (AMD EPYC), summing to 1.7 min.", "r²SCAN single point with band energies, 2 runs (4 atoms, bands at 1 k-point): 5 s (108 k-points) and 5 s (128 k-points) on 4 vCPUs (AMD EPYC).", "HSE06 single point with band energies (4 atoms, 108 k-points, bands at 1 k-point): 4 s on 16 vCPUs (AMD EPYC).", "HSE06 single point, 3 runs (cell with vacuum): from 46 s (32 atoms, 9 k-points) to 8.3 min (56 atoms, 4 k-points) on 16 vCPUs (AMD EPYC), summing to 10 min.", "Together these used 6.5 vCPU-hours.", "These runs were for 3 cuts of its faces together."]}}